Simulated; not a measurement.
{"formula": "KAg2PS4", "space_group": "I-42m", "property": "the gap and the moments in a hybrid functional", "method": {"name": "a hybrid functional, starting from the crystal as relaxed in r²SCAN", "program": "dft", "settings": {"hybrid": "B3LYP"}, "run_in": "B3LYP", "as_run": ["The DFT code calculated the crystal as relaxed in r²SCAN, with no atom moved, in B3LYP, which has 20% exact exchange at every range, with parameters fitted to molecules."], "in_general": "Bands and any moments are made self-consistent in the hybrid from the ground state's magnetic order, with atoms held and without spin–orbit coupling. The less a crystal screens, the more exact exchange it needs. In our tests against 125 nonmagnetic solids' measured gaps, HSE06 was mostly nearer where PBE0 gave under 5 eV, which averaged 0.5 too wide. PBE0 was nearer above. Beyond 6.5 eV both fell short. The DFT code gives the levels and the moments, and our own scripts find the band edges among them."}, "notes": ["The DFT code calculated the crystal as relaxed in r²SCAN, with no atom moved, in B3LYP, which has 20% exact exchange at every range, with parameters fitted to molecules."], "structure": {"cell": {"a": 6.632, "c": 8.247}, "sites": [["K", "2a", 0, 0, 0], ["Ag", "4d", 0, 0.5, 0.25], ["P", "2b", 0, 0, 0.5], ["S", "8i", 0.1813, 0.1813, 0.3601]], "relaxed_in": "r²SCAN", "starting_structure": "a measured one from the Crystallography Open Database"}, "values": {"band_gap_by_B3LYP_in_eV": 2.57}, "notes_on_the_results": {"notes": ["Band gap (B3LYP): 2.57 eV, indirect, from the zone-boundary point k = (0, 0, 1) to Γ. The least direct gap is 3.24 eV, at the zone-boundary point k = (0, 0, 1). r²SCAN's own gap is 1.61 eV, and its least direct gap is 2.08 eV. Here k is in the reciprocal axes of the conventional cell."]}, "run_times": {"this_calculation": ["B3LYP single point with band energies (8 atoms, 75 k-points, bands at 3 k-points): 53 s on 16 vCPUs (Intel Xeon)."]}}